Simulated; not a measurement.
{"series": "Wurtzites with 8 B on cation sites, in a cell of 48 formula units, as a film at +2% strain", "what_changes": "the host", "about": "These values are gathered from the members' own records, and the series may have further members that aren't given here. A pair of members is compared in the methods that have both. The methods disagree on it if two put it in opposite orders, each by more than any stated margin, and it's otherwise too close to tell if one is within that margin. Signs are counted likewise. A percentage is null where the mean size is within the margin. Agreement between methods doesn't show that they're right.", "quantities": [{"quantity": "the wurtzite phase's gap, in eV", "methods_and_checks": ["DFT, from structures that the learned potential PET-MAD proposed. Each semilocal functional has its own relaxations, and any other method is a single point on those of r²SCAN+rVV10. A film is a bulk cell, strained from its own composition's stress-free wurtzite phase. The gap counts a defect's level. The nearest checks against measurements follow. The HSE06 gap, against AlScN, AlBN, AlYN and ZnMgO films: 12% off on 13 values (mark 10%); the changes are 39% off; 7 of 8 go the right way. This missed our marks."], "members": [{"member": "AlN", "r²SCAN+rVV10": 4.64, "r²SCAN": 4.66, "PBEsol": 3.89, "LDA": 4.14, "HSE06": 5.42}, {"member": "GaN", "r²SCAN+rVV10": 2.18, "r²SCAN": 2.14, "PBEsol": 1.75, "LDA": 2.02, "HSE06": 3.07}, {"member": "Al0.67Sc0.33N", "r²SCAN+rVV10": 2.34, "r²SCAN": 2.33, "PBEsol": 1.98, "LDA": 1.92, "HSE06": 3.19}], "agreement": {"margin": 0.03, "all methods": {"on_each_member's_sign": {"agree": 3, "disagree": 0}, "on_each_pair's_order": {"agree": 2, "disagree": 1}}, "r²SCAN against r²SCAN+rVV10": {"on_each_member's_sign": {"agree": 3, "disagree": 0}, "on_each_pair's_order": {"agree": 3, "disagree": 0}, "mean_difference": -0.01, "mean_absolute_difference_as_percent_of_the_mean_size": 0.8, "mean_absolute_difference_in_changes_between_members_as_percent_of_their_mean_size": 2.4}, "PBEsol against r²SCAN+rVV10": {"on_each_member's_sign": {"agree": 3, "disagree": 0}, "on_each_pair's_order": {"agree": 3, "disagree": 0}, "mean_difference": -0.513, "mean_absolute_difference_as_percent_of_the_mean_size": 16.8, "mean_absolute_difference_in_changes_between_members_as_percent_of_their_mean_size": 15.9}, "LDA against r²SCAN+rVV10": {"on_each_member's_sign": {"agree": 3, "disagree": 0}, "on_each_pair's_order": {"agree": 2, "disagree": 1}, "mean_difference": -0.36, "mean_absolute_difference_as_percent_of_the_mean_size": 11.8, "mean_absolute_difference_in_changes_between_members_as_percent_of_their_mean_size": 13.8}, "HSE06 against r²SCAN+rVV10": {"on_each_member's_sign": {"agree": 3, "disagree": 0}, "on_each_pair's_order": {"agree": 3, "disagree": 0}, "mean_difference": 0.84, "mean_absolute_difference_as_percent_of_the_mean_size": 27.5, "mean_absolute_difference_in_changes_between_members_as_percent_of_their_mean_size": 4.5}}}, {"quantity": "the barrier to uniform reversal by the layered hexagonal structure, in meV per formula unit", "methods_and_checks": ["DFT, from structures that the learned potential PET-MAD proposed. Each semilocal functional has its own relaxations, and any other method is a single point on those of r²SCAN+rVV10. A film is a bulk cell, strained from its own composition's stress-free wurtzite phase. A barrier is its top over the starting state, so it leaves out the larger climb from any lower structure on the way. Barriers have no measured values. The nearest checks against measurements follow, for r²SCAN+rVV10. The steepest slope of a uniform reversal's energy against its polarisation, in stress-free cells, against alloy films' coercive fields: 4.0 times as large on 9 values (mark 50%). This missed our marks. In clamped AlScN it's 6 times. Films switch by nuclei and moving walls. That slope's relative changes, against those of coercive fields: the changes are 39% off; 12 of 14 go the right way. This met our marks."], "members": [{"member": "AlN", "r²SCAN+rVV10": 290.8, "r²SCAN": 290.4, "PBEsol": 275.4, "LDA": 284.9, "HSE06": 289.4}, {"member": "GaN", "r²SCAN+rVV10": 382.1, "r²SCAN": 371.2, "PBEsol": 377.9, "LDA": 393.3, "HSE06": 376.4}, {"member": "Al0.67Sc0.33N", "r²SCAN+rVV10": 210.5, "r²SCAN": 215.7, "PBEsol": 187.2, "LDA": 186.2, "HSE06": 215.0}], "agreement": {"margin": 2.0, "all methods": {"on_each_member's_sign": {"agree": 3, "disagree": 0}, "on_each_pair's_order": {"agree": 3, "disagree": 0}}, "r²SCAN against r²SCAN+rVV10": {"on_each_member's_sign": {"agree": 3, "disagree": 0}, "on_each_pair's_order": {"agree": 3, "disagree": 0}, "mean_difference": -2.03, "mean_absolute_difference_as_percent_of_the_mean_size": 1.9, "mean_absolute_difference_in_changes_between_members_as_percent_of_their_mean_size": 9.4}, "PBEsol against r²SCAN+rVV10": {"on_each_member's_sign": {"agree": 3, "disagree": 0}, "on_each_pair's_order": {"agree": 3, "disagree": 0}, "mean_difference": -14.3, "mean_absolute_difference_as_percent_of_the_mean_size": 4.9, "mean_absolute_difference_in_changes_between_members_as_percent_of_their_mean_size": 11.1}, "LDA against r²SCAN+rVV10": {"on_each_member's_sign": {"agree": 3, "disagree": 0}, "on_each_pair's_order": {"agree": 3, "disagree": 0}, "mean_difference": -6.33, "mean_absolute_difference_as_percent_of_the_mean_size": 4.7, "mean_absolute_difference_in_changes_between_members_as_percent_of_their_mean_size": 20.7}, "HSE06 against r²SCAN+rVV10": {"on_each_member's_sign": {"agree": 3, "disagree": 0}, "on_each_pair's_order": {"agree": 3, "disagree": 0}, "mean_difference": -0.867, "mean_absolute_difference_as_percent_of_the_mean_size": 1.3, "mean_absolute_difference_in_changes_between_members_as_percent_of_their_mean_size": 5.9}}}, {"quantity": "the barrier on the lowest free path found, in meV per formula unit", "methods_and_checks": ["DFT, from structures that the learned potential PET-MAD proposed. Each semilocal functional has its own relaxations, and any other method is a single point on those of r²SCAN+rVV10. A film is a bulk cell, strained from its own composition's stress-free wurtzite phase. A barrier is its top over the starting state, so it leaves out the larger climb from any lower structure on the way. On a free path the rows of atoms needn't reverse in step, so its barrier depends on the cell's size. The main method is r²SCAN+rVV10. The other methods have only the saddle that is highest in the main one. Barriers have no measured values. The nearest checks against measurements follow, for r²SCAN+rVV10. The steepest slope of a uniform reversal's energy against its polarisation, in stress-free cells, against alloy films' coercive fields: 4.0 times as large on 9 values (mark 50%). This missed our marks. In clamped AlScN it's 6 times. Films switch by nuclei and moving walls. That slope's relative changes, against those of coercive fields: the changes are 39% off; 12 of 14 go the right way. This met our marks."], "members": [{"member": "AlN", "r²SCAN+rVV10": 75.6, "r²SCAN": 72.6, "PBEsol": 72.8, "LDA": 76.1, "HSE06": 72.1}, {"member": "GaN", "r²SCAN+rVV10": 104.2, "r²SCAN": 100.9, "PBEsol": 95.2, "LDA": 100.7, "HSE06": 97.0}, {"member": "Al0.67Sc0.33N", "r²SCAN+rVV10": 63.5, "r²SCAN": 62.1, "PBEsol": 53.9, "LDA": 56.3, "HSE06": 61.7}], "agreement": {"margin": 2.0, "all methods": {"on_each_member's_sign": {"agree": 3, "disagree": 0}, "on_each_pair's_order": {"agree": 3, "disagree": 0}}, "r²SCAN against r²SCAN+rVV10": {"on_each_member's_sign": {"agree": 3, "disagree": 0}, "on_each_pair's_order": {"agree": 3, "disagree": 0}, "mean_difference": -2.57, "mean_absolute_difference_as_percent_of_the_mean_size": 3.2, "mean_absolute_difference_in_changes_between_members_as_percent_of_their_mean_size": 4.7}, "PBEsol against r²SCAN+rVV10": {"on_each_member's_sign": {"agree": 3, "disagree": 0}, "on_each_pair's_order": {"agree": 3, "disagree": 0}, "mean_difference": -7.13, "mean_absolute_difference_as_percent_of_the_mean_size": 8.8, "mean_absolute_difference_in_changes_between_members_as_percent_of_their_mean_size": 16.7}, "LDA against r²SCAN+rVV10": {"on_each_member's_sign": {"agree": 3, "disagree": 0}, "on_each_pair's_order": {"agree": 3, "disagree": 0}, "mean_difference": -3.4, "mean_absolute_difference_as_percent_of_the_mean_size": 4.6, "mean_absolute_difference_in_changes_between_members_as_percent_of_their_mean_size": 18.9}, "HSE06 against r²SCAN+rVV10": {"on_each_member's_sign": {"agree": 3, "disagree": 0}, "on_each_pair's_order": {"agree": 3, "disagree": 0}, "mean_difference": -4.17, "mean_absolute_difference_as_percent_of_the_mean_size": 5.1, "mean_absolute_difference_in_changes_between_members_as_percent_of_their_mean_size": 13.3}}}, {"quantity": "the polarisation that reverses by the layered hexagonal structure, in μC/cm²", "methods_and_checks": ["DFT, from structures that the learned potential PET-MAD proposed. Each semilocal functional has its own relaxations, and any other method is a single point on those of r²SCAN+rVV10. A film is a bulk cell, strained from its own composition's stress-free wurtzite phase. The nearest checks against measurements follow, for r²SCAN+rVV10. The polarisation, against the remanent one of AlScN, AlBN, AlYN, AlGdN, GaScN and ZnMgO films: 7% off on 15 values (mark 10%); the changes are 37% off; 6 of 6 go the right way. This met our marks."], "members": [{"member": "AlN", "r²SCAN+rVV10": 134.7, "r²SCAN": 134.7, "PBEsol": 133.0, "LDA": 134.6}, {"member": "GaN", "r²SCAN+rVV10": 137.9, "r²SCAN": 137.5, "PBEsol": 137.5, "LDA": 139.7}, {"member": "Al0.67Sc0.33N", "r²SCAN+rVV10": 88.3, "r²SCAN": 89.8, "PBEsol": 84.4, "LDA": 84.0}], "agreement": {"margin": 0.3, "all methods": {"on_each_member's_sign": {"agree": 3, "disagree": 0}, "on_each_pair's_order": {"agree": 3, "disagree": 0}}, "r²SCAN against r²SCAN+rVV10": {"on_each_member's_sign": {"agree": 3, "disagree": 0}, "on_each_pair's_order": {"agree": 3, "disagree": 0}, "mean_difference": 0.367, "mean_absolute_difference_as_percent_of_the_mean_size": 0.5, "mean_absolute_difference_in_changes_between_members_as_percent_of_their_mean_size": 3.8}, "PBEsol against r²SCAN+rVV10": {"on_each_member's_sign": {"agree": 3, "disagree": 0}, "on_each_pair's_order": {"agree": 3, "disagree": 0}, "mean_difference": -2.0, "mean_absolute_difference_as_percent_of_the_mean_size": 1.7, "mean_absolute_difference_in_changes_between_members_as_percent_of_their_mean_size": 7.1}, "LDA against r²SCAN+rVV10": {"on_each_member's_sign": {"agree": 3, "disagree": 0}, "on_each_pair's_order": {"agree": 3, "disagree": 0}, "mean_difference": -0.867, "mean_absolute_difference_as_percent_of_the_mean_size": 1.7, "mean_absolute_difference_in_changes_between_members_as_percent_of_their_mean_size": 12.3}}}]}